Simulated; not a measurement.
{"formula": "K3Ni2AsO6", "space_group": "C2/m", "property": "effective masses", "method": {"name": "r²SCAN+U without spin–orbit coupling or phonons, as the bare bands' conductivity masses, averaged over each edge's carriers at 300 K", "program": "The DFT code and BoltzTraP2 26.3.1"}, "notes": ["A carrier's mass is the harmonic mean over directions.", "The distance to the next band is the least at one k-point, among the states within 0.1 eV of the edge.", "The moments are held in their order, which a real crystal may have lost at 300 K. Another order, even of nearly the same energy, can halve or double a heavy mass.", "These masses can depend strongly on the U, and with the same U two codes differed by a quarter in one of our tests. Real carriers in such a crystal may hop as small polarons, which are left out.", "The remaining notes are on the crystal's structure and ground state.", "In our tests on oxides of divalent Mn or Ni, the gap in r²SCAN with a U was mostly too narrow, by up to 1.8 eV.", "r²SCAN+U can choose the wrong magnetic order, or give one to a crystal that really has none."], "caution": "Some of these results are doubtful; see the notes after them.", "structure": {"cell": {"a": 5.297, "b": 9.174, "c": 6.186, "beta": 106.44}, "sites": [["K", "2a", 0, 0, 0], ["K", "4g", 0, 0.324, 0], ["As", "2d", 0, 0.5, 0.5], ["Ni", "4h", 0, 0.1663, 0.5], ["O", "4i", 0.2593, 0, 0.6743], ["O", "8j", 0.2071, 0.3503, 0.6701]], "relaxed_in": "r²SCAN+U (U = 2.4 eV on Ni)", "starting_structure": "a guess, made by putting other elements into a known structure and scaling its cell"}, "values": {"electron_mass_mₑ": 0.47, "electron_masses_by_direction_mₑ": {"at 7° from a": 0.44, "along b": 0.45, "at 7° from the normal to the ab plane": 0.54}, "electron_density_of_states_mass_mₑ": 0.46, "effective_density_of_conduction_states_at_300_K_per_cm3": 7.9e+18, "distance_to_the_next_conduction_band_of_its_spin_eV": 0.69, "hole_mass_mₑ": 12, "hole_masses_by_direction_mₑ": {"at 7° from the normal to the bc plane": 8.9, "along b": 10, "at 7° from c": 25}, "hole_density_of_states_mass_mₑ": 12, "effective_density_of_valence_states_at_300_K_per_cm3": 1.1e+21, "distance_to_the_next_valence_band_of_its_spin_eV": 0.0}, "ground_state": {"method": "r²SCAN+U", "program": "dft", "energy_above_hull_meV_per_atom": 194, "magnetic_order": "antiferromagnetic"}, "notes_on_the_results": {"notes": ["The magnetic cell is twice as large as the crystal's primitive cell. That folds the bands, so the next band can be the same one, brought from another wavevector."], "on_the_method": {"known_error": "We have no test on magnets or on bands as narrow as its holes', whose masses depend strongly on the functional and the U, and whose real carriers often hop as small polarons."}}, "run_times": {"this_property": ["r²SCAN+U single point with band energies, 5 runs (24 atoms, 147 k-points, spin-polarised): from 53 s to 2.6 min (both of those: bands at 320 k-points) on 16 vCPUs (Intel Xeon), summing to 7.4 min.", "BoltzTraP2, band interpolation and Boltzmann transport (24 atoms, 10 bands, 449 irreducible k-points): 6 s on 4 vCPUs (AMD EPYC).", "Together these used 2.0 vCPU-hours."]}}